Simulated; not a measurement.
{"formula": "Ti5Al", "space_group": "P-62m", "property": "electron–phonon coupling and superconductivity", "method": {"name": "An attempt at harmonic phonons and their coupling to the electrons by linear response in r²SCAN, without spin–orbit coupling", "program": "dft", "known_error": "In our tests, several metals that have been made had an imaginary phonon in PBEsol, and of the 48 that didn't, three had one in r²SCAN."}, "structure": {"cell": {"a": 5.027, "c": 4.632}, "sites": [["Ti", "2c", "1/3", "2/3", 0], ["Ti", "3g", 0.3202, 0, 0.5], ["Al", "1a", 0, 0, 0]], "relaxed_in": "r²SCAN", "starting_structure": "a calculated one from the Open Quantum Materials Database"}, "values": {"electron_phonon_coupling_lambda": null, "superconducting_temperature_K": null}, "ground_state": {"method": "r²SCAN", "program": "dft", "energy_above_hull_meV_per_atom": 38, "magnetic_order": "none"}, "notes_on_the_results": {"notes": ["No value is given. In r²SCAN it has an imaginary harmonic phonon, of 12.0i meV at q = (0, 0, 0.33) in the reciprocal axes of the cell that is given. The crystal may distort, or be held by its atoms' own motion, or the functional may be wrong. In that phonon, Ti has 100% of the atoms' mean square displacement. That displacement is 83% in the plane of a and b and 17% along c. Of the mean square motion between Ti and its nearest neighbours (Ti and Al), 27% is along the bonds and the rest across them."]}, "run_times": {"this_property": ["r²SCAN single point, 2 runs (6 atoms): 6 s (5×5×5 k-mesh) and 19 s (1,100 k-points) on 4 vCPUs (Intel Xeon).", "r²SCAN relaxation (6 atoms, 8×8×8 k-mesh, 2 steps): 13 s on 4 vCPUs (Intel Xeon).", "r²SCAN DFPT electron–phonon coupling with its ground state, Boltzmann resistivity and Eliashberg equations, stopped early after an imaginary phonon (6 atoms, 6×6×6 k-mesh, 3×3×3 q-mesh): 1.7 min on 16 vCPUs (Intel Xeon).", "Together these used 29 vCPU-minutes."]}}